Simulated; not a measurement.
{"property": "adsorption energy", "adsorbate": "Sc(MeCp)3", "adsorbate_name": "tris(methylcyclopentadienyl)scandium", "adsorbate_formula": "C18H21Sc", "surface": "α-cristobalite SiO₂(101) with 4.9 single silanols per nm²", "definition": "The energy of the slab with one adsorbate, less those of the relaxed clean slab and the free adsorbate, so that a negative one means binding. It has no zero-point, thermal or spin–orbit term.", "method": "Plane-wave PAW DFT, with a dipole correction and Gaussian smearing of 0.01 eV, extrapolated to none. r²SCAN+rVV10 relaxed the slabs at a cutoff of 570 eV with the Γ point. rev-vdW-DF2, RPBE-D3, HSE06-D3 and ωB97M-V are self-consistent single points on those structures, at 510 eV (570 for ωB97M-V). D3 is the dftd3 library's, with zero damping for RPBE and Becke–Johnson damping for HSE06. The free adsorbate is in a box, at Γ, relaxed from a conformer that the learned potential OrbMol chose. The DFT code's cutoffs are the middle of a smooth edge, and its single points have its search for lower electronic states. The slab's runs have no spin, and that with the adsorbate was tested for a magnetic state.", "slab": "The slab was cut from the bulk crystal, with two sheets of tetrahedra. Its lowest layers are held at the bulk's places, and their cut bonds are capped with H. Its top was annealed with the learned potential PET-MAD-S 1.6, and r²SCAN+rVV10 then chose among several forms. Its cell has 64 O, 32 Si and 16 H, and one adsorbate on one side, which is 0.61 per nm².", "search": "The learned potential PET-MAD with D3 and another learned potential proposed poses from 240 starts and 48 further moves. DFT took a few steps in 14 trials, and went on to relax 5. The search was for the whole molecule, and didn't look for its reactions, whose products may lie much lower. A further search with PET-MAD, from 80 more starts, let the molecule's ligands slip on its metal, and DFT's trials include its best whole poses. Starts were put in contact, so a barrier may lie between the gas and a structure here.", "known_errors": "Against 14 measured energies of small molecules on hydroxylated silica, r²SCAN+rVV10 failed our check. It missed them by 0.51 eV on average (95% of their mean), mostly binding too strongly, and changes between like cases by 0.30 eV (326%). The other methods' errors in the energies were 83% in rev-vdW-DF2, 78% in RPBE-D3, 101% in HSE06-D3 and 93% in ωB97M-V. All but one of those cases set a powder against the best site of a small patch of glass, which has deep hollows and strained Si. They leave out additions across a Si–O bond, by a rule made after the first results. On quartz, the one crystal, r²SCAN+rVV10's error was 5%. None of those adsorbates had Sc. In 76 adsorptions of molecules on silicon and, less often, its oxide and nitride, mostly weak ones, the mean differences from our values corrected to CCSD(T) were 8% (0.05 eV) for r²SCAN+rVV10, 10% for rev-vdW-DF2, 12% for ωB97M-V, 15% for RPBE-D3 and 17% for HSE06-D3. In 70 random cases, two searches that were at least as thorough as this one differed by over 0.05 eV in five (by up to 1.2 eV, or about 50%), and in a sixth only one of them found a minimum with the molecule whole. So a lower structure is missed in a few per cent or more. In 25 cases, 1.3 to 2 times the area moved the energy by 0.02 eV on average (1%), and 0.19 at most. In 27 cases on nine crystalline faces, a slab half as thick again moved it by 0.01 eV on average (1%) and 0.08 at most, but on rutile TiO₂(110) the thickness moved it by up to 0.3 eV (12%).", "notes": ["A ligand has slipped or loosened, so that 11 of the molecule's 15 Sc–C bonds are still near a normal length."], "doubts": ["Some of these results are doubtful; see the notes after them."], "adsorption_energy_eV": {"r²SCAN+rVV10": -1.24, "rev-vdW-DF2": -1.08, "RPBE-D3": -1.11, "HSE06-D3": -1.34, "ωB97M-V": -1.3}, "agreement": "The 5 functionals agree on the sign. They span 0.26 eV, or 21% of r²SCAN+rVV10's value.", "in_r²SCAN+rVV10": {"geometry": {"about": "A bond here is a distance within 0.4 Å of the sum of two covalent radii, or 0.3 Å with H.", "binding": "Its Sc is bonded to 1 O of the surface. Within the adsorbate 2 Sc–C bonds opened.", "bonds_to_the_surface": {"adsorbate Sc (which had bonds to 15 C) to surface O (which had bonds to 1 H and 1 Si)": {"ang": [2.34], "bond_index_ICOBI": [0.25]}}, "height_of_its_lowest_C_over_the_outermost_O_ang": 0.7, "its_most_changed_bonds_free_and_adsorbed_ang": {"Sc–C": [[2.608, 3.977], [2.664, 3.965], [2.512, 3.134], [2.571, 3.126]], "C–C": [[1.419, 1.396], [1.41, 1.432], [1.408, 1.425], [1.408, 1.398]]}, "largest_move_in_the_slab_but_for_H_ang": {"O": 0.44}, "shortest_distance_to_its_periodic_images_ang": 4.18}, "parts_of_the_energy_eV": {"straining_the_slab": 0.32, "straining_the_adsorbate": 0.74, "between_its_periodic_images_without_the_slab": -0.03, "joining_the_two_in_those_shapes": -2.27}, "rVV10's_term_within_the_whole_eV": -0.63, "bader_charges_e": {"net_on_the_adsorbate's_atoms": 0.05, "at_its_closest_bonds_before_and_after": {"adsorbate Sc (which had bonds to 15 C)": [1.79, 1.82], "surface O (which had bonds to 1 H and 1 Si)": [-1.45, -1.46]}}, "dipole_of_the_free_adsorbate_debye": 0.29, "shift_of_the_vacuum_level_on_adsorption_eV": -0.1, "other_relaxed_structures": [{"binding": "Its Sc is bonded to 1 O of the surface. Within the adsorbate 2 Sc–C bonds opened.", "closest_bonds": ["adsorbate Sc (which had bonds to 15 C) to surface O (which had bonds to 1 H and 1 Si), 2.38 Å"], "energy_from_the_same_zero_eV": -1.17}, {"binding": "No atom of it is within bonding distance of the surface, and it has no ordinary hydrogen bond. Within the adsorbate 1 Sc–C bond opened.", "energy_from_the_same_zero_eV": -1.03}], "structure": {"about": "In Å, from the slab's nearest atom, with z along the outward normal.", "cell_ang": [[12.857, 0.0, 0.0], [-2.052, 12.692, 0.0], [0.0, 0.0, 32.0]], "adsorbate": ["Sc 1.68 1.18 1.82", "C 4.20 1.16 1.79", "C 3.81 0.81 3.11", "C 4.12 1.56 4.37", "C 3.14 -0.43 3.03", "C 3.09 -0.83 1.68", "C 3.76 0.15 0.91", "H 4.75 2.05 1.51", "H 3.64 1.10 5.23", "H 5.20 1.57 4.56", "H 3.79 2.60 4.32", "H 2.73 -0.97 3.87", "H 2.63 -1.73 1.29", "H 3.89 0.15 -0.16", "C 0.52 1.27 3.99", "C 0.03 0.08 3.41", "C 0.12 -1.31 3.96", "C -0.71 0.45 2.26", "C -0.69 1.86 2.14", "C 0.07 2.37 3.21", "H 1.12 1.33 4.88", "H 0.77 -1.35 4.83", "H -0.87 -1.65 4.28", "H 0.49 -2.03 3.23", "H -1.26 -0.24 1.62", "H -1.16 2.45 1.37", "H 0.31 3.41 3.38", "C 2.70 4.14 1.92", "C 1.74 5.14 2.12", "C 1.76 6.19 3.19", "C 0.72 4.97 1.14", "C 1.04 3.86 0.35", "C 2.27 3.32 0.82", "H 3.63 4.05 2.46", "H 2.74 6.25 3.66", "H 1.03 5.97 3.98", "H 1.51 7.18 2.80", "H -0.19 5.55 1.08", "H 0.46 3.50 -0.49", "H 2.94 2.73 0.22"], "nearest_atoms_of_the_slab": ["H 0.00 0.00 0.00", "H 2.21 5.88 -0.05", "O 2.30 1.78 -1.80", "O 0.87 0.37 -0.22", "H 2.01 -3.36 -0.38", "O -2.95 3.20 -0.38", "O -0.34 1.63 -2.18", "O -1.42 4.90 -1.75", "O 3.41 -1.53 -2.18", "O -2.55 -0.22 -0.72", "O 1.06 5.08 -2.63", "H -2.85 0.68 -0.52", "O 4.39 -3.20 -0.43", "O 3.44 4.15 -2.29", "O 6.52 2.98 -0.70", "Si 3.33 2.60 -2.73", "Si 1.01 0.83 -1.80", "O 1.10 -3.43 -0.69", "O 5.98 -1.42 -1.72", "O 2.71 6.28 -0.79", "H -3.83 3.27 -0.01", "O 4.79 1.95 -2.54", "H 6.23 3.89 -0.55", "Si 4.72 -2.42 -1.82", "Si -0.42 5.71 -2.73", "Si 2.56 5.51 -2.22", "Si -2.73 3.95 -1.81", "H 4.65 -4.13 -0.38"]}}, "orbital_levels_from_the_vacuum_eV": {"about": "A thin slab's edges differ from a thick crystal's, and may be those of either face. An empty level within 1.2 eV of the vacuum is left out.", "r²SCAN+rVV10": {"clean_slab_over_the_whole_zone": {"highest_filled": -8.31, "lowest_empty": -1.59}, "free_adsorbate": {"highest_filled": -4.44, "lowest_empty": -2.18}, "with_the_adsorbate_on_the_mesh": {"highest_filled": -4.78, "lowest_empty": -1.91, "shares_of_those_on_the_adsorbate": [0.96, 0.95]}}, "HSE06": {"clean_slab_over_the_whole_zone": {"highest_filled": -9.17, "lowest_empty": -1.4}, "free_adsorbate": {"highest_filled": -4.81, "lowest_empty": -1.68}, "with_the_adsorbate_on_the_mesh": {"highest_filled": -5.16, "lowest_empty": -1.39, "shares_of_those_on_the_adsorbate": [0.96, 0.93]}}}, "notes_on_the_results": {"doubts": ["It counts as whole, but has 4 Sc–C bonds stretched by over 18%, and so has gone part of the way to a reaction."]}, "runs_below": "They are those on the slab with its adsorbate, and any that ran out of memory. The references' had like inputs, and are left out with their warnings. The first steps were stopped after six on purpose, which the DFT code can call a failure.", "run_times": ["relaxations with a learned potential, and not DFT (152 atoms): 89 s on one shared H100.", "search for poses with the learned potential PET-MAD-S 1.6.0 and D3, 2 runs (152 atoms): 1,734 to 2,268 s each on 16 vCPUs (AMD EPYC, Intel Xeon).", "r²SCAN+rVV10 first steps from several poses in the DFT code, 4 runs (152 atoms): 248 to 745 s each on 8 vCPUs (AMD EPYC).", "r²SCAN+rVV10 relaxation, 6 runs (152 atoms): 194 to 642 s each on 8 vCPUs (AMD EPYC, Intel Xeon).", "run in the DFT code that needed more memory, 4 runs: 133 to 1,243 s each on 8 vCPUs (AMD EPYC, Intel Xeon).", "r²SCAN+rVV10 single point, 3 runs (152 atoms): 121 to 237 s each on 16 vCPUs (AMD EPYC).", "rev-vdW-DF2 and RPBE single points (152 atoms): 44 s on 8 vCPUs (AMD EPYC).", "HSE06 single point (152 atoms): 681 s on 8 vCPUs (Intel Xeon).", "ωB97M-V single point (152 atoms): 2,086 s on 16 vCPUs (Intel Xeon)."]}